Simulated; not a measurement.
{"formula": "Tl2UCl5F", "space_group": "Cm", "property": "Bader charges", "method": {"name": "r²SCAN+rVV10, with Bader's analysis of the density", "program": "our DFT code", "known_error": "In our tests on over 100 crystals, our DFT code's and VASP's mean charges of an element differed by 0.01 e in the median, and by about 0.3 e at most, in perchlorates, where our DFT code's match a calculation with all the electrons."}, "notes": ["Sites are numbered by element in the order of the structure's list, and are given only where an element's atoms differ by 0.05 e or more.", "A Bader charge is not an oxidation state: in a salt it's usually smaller, and in an alloy it also counts how the atoms share the space.", "Our own script averages the atoms' charges, and gives any maximum of the density on a bond between two like atoms of a non-metal or metalloid to those atoms.", "The values leave out spin–orbit coupling.", "The remaining notes are on the crystal's structure and ground state.", "The ground state's moments on uranium are the spins alone, without the orbital moments that spin–orbit coupling brings. The real moments on uranium, and their order, may be quite different, or they may vanish.", "r²SCAN puts the filled 5f levels of uranium too high and the empty ones too low, so the real gap may be much wider than r²SCAN's, as it was by 1.5 to 2 eV in our tests of three dioxides.", "With spin–orbit coupling a gap in r²SCAN+rVV10 is usually too narrow, so it needn't be nearer the real one than the gap without.", "r²SCAN+rVV10 can choose the wrong magnetic order, or give one to a crystal that really has none."], "caution": "The crystal's structure or ground state is in some doubt; see the notes after the results.", "values": {"mean_charges_e": {"Tl": 0.79, "U": 2.45, "Cl": -0.67, "F": -0.71}, "charges_of_unlike_sites_e": {"Cl1": -0.63, "Cl2": -0.68, "Cl3": -0.67}, "mean_basin_volumes_Å3": {"Tl": 31.6, "U": 18.3, "Cl": 30.3, "F": 18.2}}, "structure": {"cell": {"a": 11.915, "b": 7.25, "c": 7.444, "beta": 128.38}, "sites": [["Tl", "2a", 0, 0, 0], ["Tl", "2a", 0.492, 0, 0.4707], ["U", "2a", 0.2423, 0, 0.7157], ["Cl", "2a", 0.5126, 0, 0.0585], ["Cl", "4b", 0.2117, 0.2528, 0.9391], ["Cl", "4b", 0.2951, 0.2546, 0.5201], ["F", "2a", 0.0297, 0, 0.4236]], "relaxed_in": "r²SCAN+rVV10", "starting_structure": "a calculated one from the Alexandria database"}, "ground_state": {"method": "r²SCAN+rVV10", "program": "our DFT code", "energy_above_hull_meV_per_atom": 39, "magnetic_order": "ferromagnetic", "kind_of_order_is_decided_in_this_method": false}, "notes_on_the_results": {"notes": ["The remaining notes are on the crystal's structure and ground state.", "The crystal's relaxation began in space group I4mm with 9 atoms in the primitive cell, and didn't keep that symmetry.", "A partly filled 5f shell has several states in r²SCAN, and a calculation can end in one that is up to 0.1 eV per atom above the lowest, with another gap and another ranking of the magnetic orders. An order of the 5f electrons can distort a crystal far more here than it really does: in our tests it strained a cubic one by 3.5%. In our tests against measurement, r²SCAN bound uranium's fluorides and chlorides too strongly, by 0.06 to 0.24 eV per atom, and most at its highest valences.", "The magnetic order is undecided, since the lowest states are too close to rank with confidence."]}, "run_times": {"this_property": ["Our DFT code, r²SCAN+rVV10 single point with Bader charges (18 atoms, 96 k-points, spin-polarised): 5.3 min on 16 vCPUs (Intel Xeon)."]}}